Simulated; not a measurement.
{"material": "RuB₂ on InGaP₂(001)", "family": "metallic compounds on III–V and II–VI semiconductors", "design": {"semiconductor": "InGaP2", "face": "(001)", "contact": "RuB2"}, "name": "RuB₂ on InGaP₂(001)", "semiconductor": "InGaP2", "semiconductor_face": "(001)", "contact": "RuB2", "contact_structure": "relaxed from COD 1510818", "contact_space_group": "Pmmn", "spin": "none, so any magnetic order is left out", "terminating_element": null, "segregated_element": null, "method": "Periodic cells of alternating semiconductor and contact, each with two interfaces and its own orientation of the contact, which takes the strain. The learned potential PET-MAD chose each cell's endings and arrangement. Our DFT code then relaxed all but the semiconductor's middle in r²SCAN (PAW, 480 eV). A barrier joins r²SCAN's Fermi level to the bulk's HSE06 band edges through the electrostatic potential in that middle, with spin–orbit coupling in the valence edge. It and the interface energy are means of the cell's two interfaces. The interface energy is against the bulk semiconductor and the strained contact, whose strain energy is the learned potential's, at the chemical potentials given, which are in the middle of any range that is left free, and against the pure element for any added atoms. That with no reservoir has each cell at the potentials that favour it least, of those that the two crystals allow with the difference between the two mixed elements held as given. A relaxation has settled once its forces are under 0.12 eV/Å and the next step promises under 0.03 eV, or once they are under 0.35 eV/Å and two steps have gained under 0.03 eV.", "check_against_measurements": {"summary": "This method failed its comparison with measurements on such contacts. Against 47 published barriers of cleanly laid contacts on III–V crystals, nearly all pure metals and two on an antimony-covered face, it was 0.30 eV off (root mean square), and 0.19 eV too low on average. The difference between two contacts on one crystal was 0.22 eV off, which is worse than the 0.17 eV of predicting none, though the difference between two semiconductors under one metal did beat that. These compounds, the ordered alloys and interface energies are unchecked. So these values are this method's, and aren't known to be a real contact's.", "properties": {}}, "notes": ["every interface is clean and at 0 K; the search lets the outer 3 to 4 Å of each crystal mix, which for a reactive metal can take up most or all of the contact, as that may be only 11 Å thick", "the search is short and can miss the lowest arrangement, and the barriers have no image lowering or band bending", "the k-mesh is shifted to leave out the zone's centre, so states at a band's very edge aren't sampled; a negative barrier means that the Fermi level lies in the band, and its size is rough", "VASP supplied the band edges' small steps from the k-mesh to the true extrema, and the spin–orbit shift", "the two mixed elements' chemical potentials differ as the energies of formation of InP and GaP do, or as nearly as the contact allows", "InGaP₂ is an ordered crystal, which stands for the alloy with equal parts"], "caution": "Some of these results are doubtful; see the notes after them.", "electron_barrier_eV": 0.9, "hole_barrier_eV": 0.84, "hse06_band_gap_eV": 1.73, "interface_energy_J_per_m2": 1.15, "interface_energy_with_no_reservoir_J_per_m2": 1.89, "values_are": "means over the cells", "cells_without_a_result": 0, "barrier_standard_error_eV": 0.14, "barrier_standard_error_is": "from the difference between a cell's two interfaces", "chemical_potentials_against_the_elements_eV": {"In": -0.35, "Ga": -0.64, "P": -0.35, "Ru": -0.47, "B": -0.23}, "cells": [{"contact_face": "(001)", "contact_strains_percent": [1.6, -1.3], "area_angstrom2": 80.1, "formula": "B72Ga20In21P46Ru48", "electron_barrier_eV": 0.79, "hole_barrier_eV": 0.95, "interface_energy_J_per_m2": 1.11, "rough_electron_barriers_at_the_semiconductors_upper_and_lower_faces_from_the_field_in_its_middle_eV": [0.55, 1.03], "k_mesh": [6, 2, 1], "largest_force_eV_per_angstrom": 0.084, "relaxation_settled": true, "thickest_mixed_layer_angstrom": 0.0, "contact_atoms": 120, "contact_atoms_over_3.6_angstrom_from_the_semiconductors": 74, "structure_from_the_learned_potential": {"lattice_angstrom": [[4.002, 4.002, 0.0], [-12.006, 8.004, 0.0], [1.029, -1.048, 38.378]], "species": ["B", "B", "B", "B", "B", "B", "B", "B", "B", "B", "B", "B", "B", "B", "B", "B", "B", "B", "B", "B", "B", "B", "B", "B", "Ru", "Ru", "Ru", "Ru", "Ru", "Ru", "Ru", "Ru", "Ru", "Ru", "Ru", "Ru", "P", "P", "P", "P", "P", "P", "In", "In", "In", "In", "In", "P", "P", "P", "P", "P", "Ga", "Ga", "Ga", "Ga", "Ga", "P", "P", "P", "P", "P", "In", "In", "In", "In", "In", "P", "P", "P", "P", "P", "Ga", "Ga", "Ga", "Ga", "Ga", "P", "P", "P", "P", "P", "In", "In", "In", "In", "In", "P", "P", "P", "P", "P", "Ga", "Ga", "Ga", "Ga", "Ga", "P", "P", "P", "P", "P", "In", "In", "In", "In", "In", "P", "P", "P", "P", "P", "Ga", "Ga", "Ga", "Ga", "Ga", "In", "P", "P", "P", "P", "P", "Ru", "Ru", "Ru", "Ru", "Ru", "Ru", "Ru", "Ru", "Ru", "Ru", "Ru", "Ru", "B", "B", "B", "B", "B", "B", "B", "B", "B", "B", "B", "B", "B", "B", "B", "B", "B", "B", "B", "B", "B", "B", "B", "B", "Ru", "Ru", "Ru", "Ru", "Ru", "Ru", "Ru", "Ru", "Ru", "Ru", "Ru", "Ru", "B", "B", "B", "B", "B", "B", "B", "B", "B", "B", "B", "B", "B", "B", "B", "B", "B", "B", "B", "B", "B", "B", "B", "B", "Ru", "Ru", "Ru", "Ru", "Ru", "Ru", "Ru", "Ru", "Ru", "Ru", "Ru", "Ru"], "cartesian_positions_angstrom": [[-8.667, 8.67, -15.636], [-7.342, 7.348, -15.637], [-6.66, 10.669, -15.605], [-5.347, 9.35, -15.606], [-5.322, 5.331, -15.558], [1.318, 2.68, -15.559], [-1.986, 2.001, -15.524], [-2.019, 6.009, -15.523], [0.007, 3.989, -15.519], [-4.011, 4.023, -15.519], [-3.324, 7.324, -15.537], [-0.68, 0.687, -15.538], [-8.008, 10.04, -14.507], [-8.0, 5.982, -14.508], [-10.037, 8.022, -14.497], [-5.971, 7.998, -14.493], [0.68, 5.378, -14.401], [-0.684, 6.639, -14.403], [-6.682, 4.728, -14.423], [2.677, 3.285, -14.423], [-4.721, 6.69, -14.405], [0.718, 1.324, -14.403], [-1.376, 3.343, -14.349], [-2.627, 4.671, -14.345], [-8.002, 8.012, -13.74], [-6.002, 10.011, -13.685], [0.68, 3.34, -13.597], [-4.683, 4.674, -13.597], [-2.702, 6.722, -13.586], [-1.3, 1.292, -13.587], [-8.643, 10.521, -12.534], [-7.375, 5.5, -12.535], [-0.01, 6.008, -12.478], [-5.434, 7.418, -12.475], [-10.581, 8.602, -12.475], [-2.002, 4.003, -12.279], [-7.162, 8.804, -11.586], [-8.858, 7.212, -11.585], [-3.469, 7.582, -11.404], [-0.536, 0.435, -11.404], [-4.126, 4.011, -11.392], [0.123, 4.001, -11.39], [-5.909, 5.929, -10.127], [1.898, 2.085, -10.127], [-1.971, 5.833, -10.067], [-2.033, 2.182, -10.063], [-6.005, 10.013, -9.548], [-0.0, 6.008, -8.382], [-3.995, 5.957, -8.364], [-0.01, 2.054, -8.362], [-7.844, 5.971, -8.29], [-8.168, 10.047, -8.29], [-8.001, 8.009, -7.0], [-4.007, 3.989, -7.046], [-3.962, 7.946, -7.027], [-0.036, 0.065, -7.026], [0.009, 4.024, -7.046], [-10.023, 8.001, -5.722], [-1.981, 7.989, -5.703], [-5.979, 8.006, -5.722], [1.986, 4.016, -5.703], [-1.998, 4.002, -5.729], [-6.003, 10.005, -4.164], [-2.001, 6.003, -4.164], [-6.003, 6.003, -4.164], [2.001, 2.001, -4.164], [-2.001, 2.001, -4.164], [-8.004, 6.003, -2.616], [0.0, 6.003, -2.616], [-4.002, 6.003, -2.616], [-8.004, 10.005, -2.616], [0.0, 2.001, -2.616], [-8.004, 8.004, -1.308], [-4.002, 4.002, -1.308], [-4.002, 8.004, -1.308], [0.0, 0.0, -1.308], [0.0, 4.002, -1.308], [-10.005, 8.004, 0.0], [-2.001, 8.004, 0.0], [-6.003, 8.004, 0.0], [2.001, 4.002, 0.0], [-2.001, 4.002, 0.0], [-6.003, 10.005, 1.549], [-2.001, 6.003, 1.549], [-6.003, 6.003, 1.549], [2.001, 2.001, 1.549], [-2.001, 2.001, 1.549], [-8.004, 6.003, 3.098], [0.0, 6.003, 3.098], [-4.002, 6.003, 3.098], [-8.004, 10.005, 3.098], [0.0, 2.001, 3.098], [-8.004, 8.004, 4.406], [-4.002, 4.002, 4.406], [-4.002, 8.004, 4.406], [0.0, 0.0, 4.406], [0.0, 4.002, 4.406], [-9.994, 7.952, 5.717], [-2.015, 8.021, 5.756], [-5.984, 7.988, 5.764], [1.997, 4.002, 5.653], [-2.011, 4.033, 5.719], [1.987, 2.003, 7.153], [-1.982, 1.988, 7.177], [-2.043, 6.024, 7.308], [-5.993, 9.982, 7.335], [-5.963, 6.002, 7.352], [0.037, 5.833, 8.718], [0.014, 1.92, 8.729], [-8.1, 10.153, 8.762], [-7.965, 6.153, 8.909], [-3.98, 5.748, 8.972], [0.044, 3.874, 10.004], [-8.309, 8.195, 10.044], [-3.746, 3.665, 10.098], [3.876, 4.054, 10.158], [-7.293, 5.267, 11.024], [-4.558, 6.642, 11.34], [-1.665, 7.528, 11.57], [-1.684, 3.74, 11.635], [1.763, 4.154, 11.641], [-10.157, 8.34, 11.657], [-6.864, 8.958, 11.748], [-3.69, 3.683, 12.774], [-0.239, 0.265, 12.764], [-1.709, 5.662, 12.822], [-6.997, 6.971, 12.854], [-4.936, 8.994, 12.86], [1.693, 2.265, 12.853], [-1.013, 3.006, 13.869], [1.06, 4.922, 13.874], [-9.649, 7.645, 13.907], [-7.596, 9.581, 13.92], [-6.29, 4.28, 13.929], [-4.305, 6.298, 13.99], [-3.018, 2.96, 14.694], [-0.925, 0.959, 14.684], [-7.67, 11.63, 14.715], [-0.954, 5.009, 14.715], [-6.317, 6.32, 14.739], [-4.269, 4.281, 14.737], [1.005, 2.923, 14.732], [-4.314, 8.308, 14.76], [-7.644, 7.582, 14.755], [-9.617, 9.675, 14.744], [-5.585, 9.633, 14.763], [-2.302, 6.26, 14.762], [-1.632, 3.617, 15.833], [1.693, 4.31, 15.83], [0.39, 5.612, 15.838], [-0.332, 2.31, 15.835], [-6.957, 4.952, 15.862], [-10.302, 8.292, 15.849], [-1.641, 7.641, 15.86], [-6.976, 8.972, 15.866], [-8.286, 10.293, 15.858], [-8.992, 6.984, 15.872], [-4.968, 6.959, 15.883], [-3.642, 5.627, 15.886], [-6.974, 6.966, 16.722], [1.693, 2.304, 16.703], [-1.62, 5.618, 16.714], [-4.97, 8.969, 16.729], [-0.308, 0.304, 16.697], [-3.626, 3.616, 16.712], [-7.651, 9.64, 17.936], [1.029, 4.96, 17.935], [-6.302, 4.286, 17.934], [-9.654, 7.639, 17.936], [-0.975, 2.96, 17.937], [-4.302, 6.288, 17.938], [-7.632, 7.619, 18.772], [1.04, 2.948, 18.785], [-2.281, 6.271, 18.785], [-5.63, 9.619, 18.777], [-0.96, 0.947, 18.785], [-4.284, 4.269, 18.784], [-6.32, 6.305, 18.774], [-9.667, 9.654, 18.782], [-0.981, 4.969, 18.792], [-4.317, 8.307, 18.778], [-7.666, 11.656, 18.781], [-2.982, 2.968, 18.79], [-6.994, 8.984, 19.88], [1.677, 4.314, 19.904], [-1.647, 7.636, 19.889], [-8.998, 6.983, 19.881], [-0.325, 2.314, 19.908], [-3.646, 5.637, 19.891], [-4.955, 6.945, 19.885], [-8.301, 10.293, 19.888], [0.384, 5.608, 19.907], [-6.956, 4.942, 19.881], [-10.304, 8.29, 19.89], [-1.618, 3.607, 19.912], [-6.975, 6.964, 20.714], [1.693, 2.299, 20.747], [-1.632, 5.623, 20.752], [-4.974, 8.965, 20.722], [-0.309, 0.3, 20.75], [-3.634, 3.624, 20.748], [-7.659, 9.648, 21.944], [1.025, 4.96, 22.0], [-6.297, 4.275, 21.945], [-9.664, 7.643, 21.947], [-0.976, 2.959, 22.013], [-4.293, 6.28, 21.949]]}, "structure_relaxed_in_r2scan": {"lattice_angstrom": [[4.002, 4.002, 0.0], [-12.006, 8.004, 0.0], [1.05, -1.055, 38.394]], "species": ["B", "B", "B", "B", "B", "B", "B", "B", "B", "B", "B", "B", "B", "B", "B", "B", "B", "B", "B", "B", "B", "B", "B", "B", "Ru", "Ru", "Ru", "Ru", "Ru", "Ru", "Ru", "Ru", "Ru", "Ru", "Ru", "Ru", "P", "P", "P", "P", "P", "P", "In", "In", "In", "In", "In", "P", "P", "P", "P", "P", "Ga", "Ga", "Ga", "Ga", "Ga", "P", "P", "P", "P", "P", "In", "In", "In", "In", "In", "P", "P", "P", "P", "P", "Ga", "Ga", "Ga", "Ga", "Ga", "P", "P", "P", "P", "P", "In", "In", "In", "In", "In", "P", "P", "P", "P", "P", "Ga", "Ga", "Ga", "Ga", "Ga", "P", "P", "P", "P", "P", "In", "In", "In", "In", "In", "P", "P", "P", "P", "P", "Ga", "Ga", "Ga", "Ga", "Ga", "In", "P", "P", "P", "P", "P", "Ru", "Ru", "Ru", "Ru", "Ru", "Ru", "Ru", "Ru", "Ru", "Ru", "Ru", "Ru", "B", "B", "B", "B", "B", "B", "B", "B", "B", "B", "B", "B", "B", "B", "B", "B", "B", "B", "B", "B", "B", "B", "B", "B", "Ru", "Ru", "Ru", "Ru", "Ru", "Ru", "Ru", "Ru", "Ru", "Ru", "Ru", "Ru", "B", "B", "B", "B", "B", "B", "B", "B", "B", "B", "B", "B", "B", "B", "B", "B", "B", "B", "B", "B", "B", "B", "B", "B", "Ru", "Ru", "Ru", "Ru", "Ru", "Ru", "Ru", "Ru", "Ru", "Ru", "Ru", "Ru"], "cartesian_positions_angstrom": [[-8.671, 8.673, -15.64], [-7.338, 7.344, -15.64], [-6.663, 10.677, -15.606], [-5.345, 9.343, -15.605], [-5.319, 5.329, -15.58], [1.315, 2.683, -15.583], [-1.977, 2.013, -15.527], [-2.025, 5.999, -15.524], [-0.003, 3.994, -15.537], [-4.001, 4.019, -15.535], [-3.335, 7.322, -15.552], [-0.669, 0.692, -15.555], [-8.0, 10.036, -14.52], [-8.011, 5.983, -14.518], [-10.03, 8.023, -14.496], [-5.978, 7.994, -14.495], [0.685, 5.369, -14.439], [-0.686, 6.645, -14.438], [-6.683, 4.714, -14.456], [2.679, 3.3, -14.461], [-4.714, 6.678, -14.428], [0.712, 1.334, -14.429], [-1.374, 3.357, -14.336], [-2.628, 4.653, -14.335], [-8.004, 8.01, -13.732], [-6.005, 10.009, -13.718], [0.69, 3.376, -13.616], [-4.693, 4.636, -13.614], [-2.712, 6.731, -13.611], [-1.292, 1.28, -13.613], [-8.72, 10.539, -12.595], [-7.293, 5.481, -12.59], [-0.001, 6.006, -12.549], [-5.451, 7.34, -12.497], [-10.556, 8.675, -12.495], [-2.001, 4.004, -12.206], [-7.144, 8.801, -11.605], [-8.865, 7.217, -11.602], [-3.508, 7.621, -11.378], [-0.496, 0.391, -11.379], [-4.168, 3.955, -11.389], [0.167, 4.055, -11.39], [-5.907, 5.891, -10.093], [1.907, 2.119, -10.093], [-1.981, 5.764, -10.044], [-2.019, 2.247, -10.042], [-6.003, 10.008, -9.537], [0.0, 6.004, -8.382], [-3.991, 5.95, -8.355], [-0.01, 2.058, -8.354], [-7.842, 5.964, -8.278], [-8.165, 10.047, -8.278], [-8.004, 8.005, -6.989], [-4.012, 3.974, -7.037], [-3.96, 7.939, -7.017], [-0.041, 0.067, -7.016], [0.01, 4.033, -7.035], [-10.026, 8.001, -5.719], [-1.985, 7.99, -5.697], [-5.981, 8.008, -5.719], [1.986, 4.017, -5.697], [-2.002, 4.002, -5.722], [-6.003, 10.005, -4.164], [-2.001, 6.003, -4.164], [-6.003, 6.003, -4.164], [2.001, 2.001, -4.164], [-2.001, 2.001, -4.164], [-8.004, 6.003, -2.616], [0.0, 6.003, -2.616], [-4.002, 6.003, -2.616], [-8.004, 10.005, -2.616], [0.0, 2.001, -2.616], [-8.004, 8.004, -1.308], [-4.002, 4.002, -1.308], [-4.002, 8.004, -1.308], [0.0, 0.0, -1.308], [0.0, 4.002, -1.308], [-10.005, 8.004, 0.0], [-2.001, 8.004, 0.0], [-6.003, 8.004, 0.0], [2.001, 4.002, 0.0], [-2.001, 4.002, 0.0], [-6.003, 10.005, 1.549], [-2.001, 6.003, 1.549], [-6.003, 6.003, 1.549], [2.001, 2.001, 1.549], [-2.001, 2.001, 1.549], [-8.004, 6.003, 3.098], [0.0, 6.003, 3.098], [-4.002, 6.003, 3.098], [-8.004, 10.005, 3.098], [0.0, 2.001, 3.098], [-8.004, 8.004, 4.406], [-4.002, 4.002, 4.406], [-4.002, 8.004, 4.406], [0.0, 0.0, 4.406], [0.0, 4.002, 4.406], [-10.004, 7.977, 5.708], [-2.02, 8.021, 5.755], [-5.989, 7.997, 5.742], [1.994, 4.02, 5.658], [-2.012, 4.049, 5.722], [1.96, 2.019, 7.16], [-1.996, 2.007, 7.19], [-2.065, 6.033, 7.331], [-6.007, 9.992, 7.303], [-5.98, 6.015, 7.343], [0.027, 5.85, 8.739], [-0.006, 1.956, 8.752], [-8.108, 10.198, 8.743], [-8.006, 6.211, 8.866], [-4.015, 5.759, 8.976], [0.051, 3.903, 10.022], [-8.331, 8.255, 10.007], [-3.775, 3.692, 10.122], [3.878, 4.078, 10.168], [-7.389, 5.352, 10.999], [-4.587, 6.658, 11.338], [-1.69, 7.552, 11.624], [-1.684, 3.755, 11.639], [1.782, 4.148, 11.643], [-10.135, 8.356, 11.642], [-6.839, 8.945, 11.716], [-3.654, 3.663, 12.803], [-0.183, 0.246, 12.8], [-1.648, 5.658, 12.847], [-6.979, 6.97, 12.867], [-4.925, 8.96, 12.875], [1.7, 2.266, 12.877], [-1.004, 3.009, 13.886], [1.08, 4.892, 13.895], [-9.632, 7.649, 13.915], [-7.544, 9.555, 13.927], [-6.282, 4.264, 13.952], [-4.29, 6.304, 14.016], [-3.002, 2.95, 14.708], [-0.907, 0.935, 14.685], [-7.646, 11.616, 14.722], [-0.94, 4.989, 14.736], [-6.293, 6.312, 14.759], [-4.246, 4.28, 14.745], [1.031, 2.916, 14.751], [-4.299, 8.303, 14.785], [-7.614, 7.573, 14.775], [-9.6, 9.655, 14.748], [-5.557, 9.623, 14.778], [-2.283, 6.244, 14.774], [-1.617, 3.604, 15.854], [1.717, 4.295, 15.848], [0.411, 5.604, 15.843], [-0.317, 2.29, 15.841], [-6.938, 4.943, 15.893], [-10.282, 8.28, 15.862], [-1.619, 7.626, 15.878], [-6.948, 8.958, 15.887], [-8.267, 10.276, 15.853], [-8.968, 6.972, 15.881], [-4.95, 6.954, 15.898], [-3.624, 5.612, 15.887], [-6.955, 6.954, 16.74], [1.711, 2.286, 16.709], [-1.603, 5.602, 16.725], [-4.947, 8.963, 16.75], [-0.285, 0.285, 16.702], [-3.614, 3.6, 16.72], [-7.629, 9.624, 17.941], [1.054, 4.951, 17.944], [-6.275, 4.28, 17.949], [-9.635, 7.626, 17.943], [-0.951, 2.95, 17.949], [-4.277, 6.284, 17.949], [-7.614, 7.61, 18.781], [1.057, 2.94, 18.792], [-2.261, 6.266, 18.794], [-5.613, 9.614, 18.789], [-0.942, 0.94, 18.79], [-4.262, 4.267, 18.789], [-6.293, 6.296, 18.784], [-9.646, 9.639, 18.785], [-0.956, 4.959, 18.8], [-4.291, 8.296, 18.791], [-7.644, 11.642, 18.785], [-2.958, 2.959, 18.797], [-6.971, 8.97, 19.89], [1.7, 4.298, 19.91], [-1.62, 7.626, 19.896], [-8.973, 6.971, 19.893], [-0.302, 2.301, 19.92], [-3.619, 5.627, 19.898], [-4.938, 6.94, 19.898], [-8.286, 10.283, 19.89], [0.402, 5.604, 19.913], [-6.937, 4.937, 19.893], [-10.289, 8.279, 19.894], [-1.599, 3.598, 19.922], [-6.956, 6.955, 20.717], [1.71, 2.28, 20.749], [-1.607, 5.617, 20.763], [-4.953, 8.956, 20.731], [-0.294, 0.283, 20.756], [-3.612, 3.62, 20.752], [-7.64, 9.644, 21.944], [1.049, 4.952, 21.997], [-6.27, 4.263, 21.947], [-9.631, 7.643, 21.95], [-0.951, 2.951, 22.021], [-4.277, 6.264, 21.952]]}}, {"contact_face": "(001)", "contact_strains_percent": [4.0, -0.9], "area_angstrom2": 96.1, "formula": "B84Ga24In24P56Ru55", "electron_barrier_eV": 1.01, "hole_barrier_eV": 0.73, "interface_energy_J_per_m2": 1.2, "rough_electron_barriers_at_the_semiconductors_upper_and_lower_faces_from_the_field_in_its_middle_eV": [0.85, 1.17], "k_mesh": [6, 2, 1], "largest_force_eV_per_angstrom": 0.109, "relaxation_settled": true, "thickest_mixed_layer_angstrom": 2.0, "contact_atoms": 139, "contact_atoms_over_3.6_angstrom_from_the_semiconductors": 80, "structure_from_the_learned_potential": {"lattice_angstrom": [[4.002, 4.002, 0.0], [-12.006, 12.006, 0.0], [-2.74, 5.886, 38.105]], "species": ["B", "B", "B", "B", "B", "B", "B", "B", "B", "B", "B", "B", "B", "B", "B", "B", "B", "B", "B", "B", "B", "B", "B", "B", "B", "B", "B", "B", "Ru", "Ru", "Ru", "Ru", "Ru", "Ru", "Ru", "P", "Ru", "Ru", "Ru", "Ru", "Ru", "Ru", "P", "P", "P", "P", "P", "P", "In", "In", "In", "In", "In", "In", "P", "P", "P", "P", "P", "P", "Ga", "Ga", "Ga", "Ga", "Ga", "Ga", "P", "P", "P", "P", "P", "P", "In", "In", "In", "In", "In", "In", "P", "P", "P", "P", "P", "P", "Ga", "Ga", "Ga", "Ga", "Ga", "Ga", "P", "P", "P", "P", "P", "P", "In", "In", "In", "In", "In", "In", "P", "P", "P", "P", "P", "P", "Ga", "Ga", "Ga", "Ga", "Ga", "Ga", "P", "P", "P", "P", "P", "P", "In", "In", "In", "In", "In", "In", "P", "P", "P", "P", "P", "P", "Ga", "Ga", "Ga", "Ga", "Ga", "Ga", "Ru", "P", "P", "P", "P", "P", "P", "Ru", "Ru", "Ru", "Ru", "Ru", "Ru", "P", "Ru", "Ru", "Ru", "Ru", "Ru", "Ru", "Ru", "B", "B", "B", "B", "B", "B", "B", "B", "B", "B", "B", "B", "B", "B", "B", "B", "B", "B", "B", "B", "B", "B", "B", "B", "B", "B", "B", "B", "Ru", "Ru", "Ru", "Ru", "Ru", "Ru", "Ru", "Ru", "Ru", "Ru", "Ru", "Ru", "Ru", "Ru", "B", "B", "B", "B", "B", "B", "B", "B", "B", "B", "B", "B", "B", "B", "B", "B", "B", "B", "B", "B", "B", "B", "B", "B", "B", "B", "B", "B", "Ru", "Ru", "Ru", "Ru", "Ru", "Ru", "Ru", "Ru", "Ru", "Ru", "Ru", "Ru", "Ru", "Ru"], "cartesian_positions_angstrom": [[-5.823, 6.917, -15.503], [-0.107, 5.799, -15.585], [-2.965, 6.359, -15.537], [-4.68, 11.519, -15.476], [-0.804, 3.03, -15.573], [0.39, 7.611, -15.559], [-2.487, 8.176, -15.514], [-5.352, 8.744, -15.475], [-8.216, 9.343, -15.457], [-7.571, 12.102, -15.448], [2.053, 2.441, -15.499], [2.731, 5.209, -15.524], [-10.475, 12.634, -15.454], [-7.1, 13.923, -15.423], [0.698, 3.192, -14.517], [1.193, 5.04, -14.51], [-1.6, 5.618, -14.45], [-4.447, 6.172, -14.408], [-6.196, 11.31, -14.344], [-3.31, 10.724, -14.36], [-2.084, 3.84, -14.442], [-0.923, 8.388, -14.408], [-9.12, 11.89, -14.351], [-6.684, 9.514, -14.341], [-3.802, 8.944, -14.359], [-9.563, 10.075, -14.337], [-0.046, 0.418, -14.305], [-8.501, 14.691, -14.26], [-1.051, 2.168, -13.669], [0.15, 6.718, -13.667], [-5.593, 7.81, -13.576], [-2.705, 7.265, -13.603], [-4.45, 12.387, -13.549], [-10.238, 13.535, -13.57], [-7.341, 12.967, -13.515], [0.679, 4.138, -12.783], [-1.563, 4.756, -12.534], [-4.551, 5.134, -12.487], [-9.289, 11.04, -12.415], [-6.167, 10.362, -12.367], [-3.401, 9.757, -12.335], [2.951, 3.741, -12.214], [-10.942, 12.31, -11.546], [-3.147, 3.538, -11.499], [-5.135, 8.463, -11.379], [-2.187, 7.977, -11.394], [-7.509, 11.919, -11.34], [-4.433, 11.636, -11.334], [2.127, 5.559, -10.143], [-6.042, 13.943, -10.004], [2.043, 2.263, -10.057], [-6.004, 6.284, -9.914], [-1.949, 5.786, -9.946], [-6.095, 10.086, -9.539], [0.01, 2.067, -8.433], [0.093, 5.904, -8.419], [-8.023, 14.029, -8.371], [-3.978, 5.991, -8.376], [-3.939, 10.056, -8.212], [-8.161, 9.999, -8.203], [-8.009, 8.022, -6.901], [-8.06, 12.073, -7.008], [-3.974, 3.938, -7.107], [-3.942, 7.977, -7.015], [0.002, 0.051, -7.101], [-0.016, 3.988, -7.034], [-6.046, 12.006, -5.69], [-10.046, 12.019, -5.712], [-1.949, 7.987, -5.73], [-5.959, 8.006, -5.698], [2.009, 4.004, -5.737], [-2.013, 3.999, -5.726], [-6.003, 10.005, -4.164], [-10.005, 10.005, -4.164], [-2.001, 6.003, -4.164], [-6.003, 6.003, -4.164], [-10.005, 14.007, -4.164], [-2.001, 2.001, -4.164], [-4.002, 10.005, -2.616], [-8.004, 10.005, -2.616], [0.0, 6.003, -2.616], [-4.002, 6.003, -2.616], [-8.004, 14.007, -2.616], [0.0, 2.001, -2.616], [-8.004, 8.004, -1.308], [-8.004, 12.006, -1.308], [-4.002, 4.002, -1.308], [-4.002, 8.004, -1.308], [0.0, 0.0, -1.308], [0.0, 4.002, -1.308], [-6.003, 12.006, 0.0], [-10.005, 12.006, 0.0], [-2.001, 8.004, 0.0], [-6.003, 8.004, 0.0], [2.001, 4.002, 0.0], [-2.001, 4.002, 0.0], [-6.003, 10.005, 1.549], [-10.005, 10.005, 1.549], [-2.001, 6.003, 1.549], [-6.003, 6.003, 1.549], [-10.005, 14.007, 1.549], [-2.001, 2.001, 1.549], [-4.002, 10.005, 3.098], [-8.004, 10.005, 3.098], [0.0, 6.003, 3.098], [-4.002, 6.003, 3.098], [-8.004, 14.007, 3.098], [0.0, 2.001, 3.098], [-8.004, 8.004, 4.406], [-8.004, 12.006, 4.406], [-4.002, 4.002, 4.406], [-4.002, 8.004, 4.406], [0.0, 0.0, 4.406], [0.0, 4.002, 4.406], [-6.023, 11.97, 5.702], [-10.014, 11.982, 5.717], [-2.002, 8.06, 5.722], [-6.002, 8.016, 5.741], [2.004, 3.972, 5.72], [-1.98, 4.015, 5.677], [-1.946, 2.018, 7.209], [-1.911, 6.023, 7.208], [-6.069, 13.958, 7.252], [-9.987, 13.974, 7.291], [-6.099, 10.012, 7.319], [-6.017, 6.041, 7.346], [0.09, 6.206, 8.756], [-0.005, 1.832, 8.779], [-3.87, 6.004, 8.775], [-8.141, 9.858, 8.856], [-4.095, 10.158, 8.879], [-8.02, 13.807, 8.877], [-3.91, 8.063, 9.903], [-8.069, 15.846, 10.034], [-8.188, 11.798, 10.208], [-3.719, 4.193, 10.363], [-4.159, 12.061, 10.509], [-0.051, 3.068, 10.779], [0.312, 5.626, 10.89], [-2.073, 8.874, 11.393], [-10.214, 12.163, 11.441], [-5.622, 7.21, 11.422], [2.094, 4.342, 11.504], [-1.688, 5.013, 11.646], [-6.388, 10.95, 11.672], [-1.962, 2.85, 12.588], [1.526, 2.242, 12.625], [-0.88, 7.376, 12.597], [-6.791, 8.715, 12.583], [-3.801, 7.976, 12.592], [-5.86, 13.148, 12.649], [-8.127, 13.848, 12.997], [-5.79, 5.987, 13.707], [-4.75, 10.613, 13.725], [-0.032, 4.842, 13.761], [-10.368, 11.716, 13.792], [-2.823, 5.393, 13.745], [2.812, 4.332, 13.819], [-7.484, 11.189, 13.796], [0.625, 1.426, 14.538], [-9.248, 10.059, 14.527], [-6.932, 7.694, 14.482], [-0.639, 8.32, 14.509], [-3.59, 8.907, 14.493], [1.748, 5.987, 14.564], [-3.992, 7.084, 14.512], [1.122, 3.193, 14.579], [-5.764, 12.297, 14.551], [-1.774, 3.732, 14.569], [-1.135, 6.541, 14.565], [-6.434, 9.474, 14.56], [-8.579, 12.832, 14.667], [-8.069, 14.708, 14.74], [-5.55, 6.909, 15.605], [-2.021, 9.092, 15.616], [-4.887, 9.665, 15.617], [-4.409, 11.493, 15.624], [-10.096, 12.643, 15.704], [0.211, 5.77, 15.67], [-0.264, 3.955, 15.681], [-0.908, 1.239, 15.701], [-2.671, 6.341, 15.65], [-3.142, 4.517, 15.66], [-7.756, 10.246, 15.676], [-7.259, 12.07, 15.712], [2.589, 3.429, 15.74], [-10.554, 10.837, 15.738], [-0.911, 7.437, 16.509], [-2.043, 2.87, 16.543], [-3.784, 8.005, 16.483], [-5.481, 13.15, 16.525], [-6.643, 8.562, 16.488], [-8.336, 13.738, 16.611], [0.824, 2.315, 16.555], [-2.901, 5.428, 17.731], [-0.035, 4.87, 17.753], [-5.764, 5.996, 17.688], [-7.492, 11.166, 17.743], [-4.628, 10.58, 17.691], [-10.334, 11.745, 17.78], [2.827, 4.316, 17.782], [-0.667, 8.33, 18.577], [-1.805, 3.77, 18.612], [-3.528, 8.902, 18.541], [-9.24, 10.061, 18.591], [-6.385, 9.481, 18.547], [-8.09, 14.649, 18.636], [1.057, 3.21, 18.621], [-1.147, 6.53, 18.589], [1.715, 5.974, 18.623], [-4.006, 7.098, 18.548], [-5.718, 12.256, 18.575], [-6.864, 7.672, 18.541], [-8.577, 12.833, 18.63], [0.577, 1.41, 18.627], [-2.672, 6.33, 19.684], [0.188, 5.772, 19.709], [-5.523, 6.905, 19.628], [-7.23, 12.06, 19.684], [-4.377, 11.484, 19.634], [-10.092, 12.643, 19.722], [-0.946, 1.213, 19.73], [-2.008, 9.097, 19.636], [-3.153, 4.533, 19.696], [-4.86, 9.676, 19.632], [-10.567, 10.834, 19.711], [-7.71, 10.25, 19.669], [2.58, 3.411, 19.726], [-0.29, 3.974, 19.714], [-0.926, 7.435, 20.539], [-2.056, 2.874, 20.574], [-3.774, 8.006, 20.495], [-5.458, 13.152, 20.522], [-6.61, 8.573, 20.485], [-8.318, 13.735, 20.564], [0.821, 2.311, 20.573], [-2.924, 5.416, 21.765], [-0.065, 4.877, 21.787], [-5.762, 6.0, 21.665], [-7.482, 11.156, 21.727], [-4.623, 10.598, 21.68], [-10.346, 11.73, 21.774], [2.804, 4.316, 21.801]]}, "structure_relaxed_in_r2scan": {"lattice_angstrom": [[4.002, 4.002, 0.0], [-12.006, 12.006, 0.0], [-2.731, 5.924, 38.133]], "species": ["B", "B", "B", "B", "B", "B", "B", "B", "B", "B", "B", "B", "B", "B", "B", "B", "B", "B", "B", "B", "B", "B", "B", "B", "B", "B", "B", "B", "Ru", "Ru", "Ru", "Ru", "Ru", "Ru", "Ru", "P", "Ru", "Ru", "Ru", "Ru", "Ru", "Ru", "P", "P", "P", "P", "P", "P", "In", "In", "In", "In", "In", "In", "P", "P", "P", "P", "P", "P", "Ga", "Ga", "Ga", "Ga", "Ga", "Ga", "P", "P", "P", "P", "P", "P", "In", "In", "In", "In", "In", "In", "P", "P", "P", "P", "P", "P", "Ga", "Ga", "Ga", "Ga", "Ga", "Ga", "P", "P", "P", "P", "P", "P", "In", "In", "In", "In", "In", "In", "P", "P", "P", "P", "P", "P", "Ga", "Ga", "Ga", "Ga", "Ga", "Ga", "P", "P", "P", "P", "P", "P", "In", "In", "In", "In", "In", "In", "P", "P", "P", "P", "P", "P", "Ga", "Ga", "Ga", "Ga", "Ga", "Ga", "Ru", "P", "P", "P", "P", "P", "P", "Ru", "Ru", "Ru", "Ru", "Ru", "Ru", "P", "Ru", "Ru", "Ru", "Ru", "Ru", "Ru", "Ru", "B", "B", "B", "B", "B", "B", "B", "B", "B", "B", "B", "B", "B", "B", "B", "B", "B", "B", "B", "B", "B", "B", "B", "B", "B", "B", "B", "B", "Ru", "Ru", "Ru", "Ru", "Ru", "Ru", "Ru", "Ru", "Ru", "Ru", "Ru", "Ru", "Ru", "Ru", "B", "B", "B", "B", "B", "B", "B", "B", "B", "B", "B", "B", "B", "B", "B", "B", "B", "B", "B", "B", "B", "B", "B", "B", "B", "B", "B", "B", "Ru", "Ru", "Ru", "Ru", "Ru", "Ru", "Ru", "Ru", "Ru", "Ru", "Ru", "Ru", "Ru", "Ru"], "cartesian_positions_angstrom": [[-5.781, 6.869, -15.51], [-0.059, 5.755, -15.592], [-2.927, 6.306, -15.532], [-4.649, 11.465, -15.493], [-0.75, 2.99, -15.611], [0.438, 7.587, -15.586], [-2.443, 8.136, -15.531], [-5.318, 8.711, -15.495], [-8.191, 9.302, -15.481], [-7.554, 12.032, -15.495], [2.097, 2.404, -15.547], [2.781, 5.147, -15.557], [-10.439, 12.574, -15.513], [-7.077, 13.858, -15.461], [0.751, 3.162, -14.543], [1.253, 4.983, -14.513], [-1.541, 5.584, -14.474], [-4.421, 6.133, -14.397], [-6.184, 11.278, -14.394], [-3.274, 10.686, -14.378], [-2.012, 3.789, -14.496], [-0.883, 8.336, -14.442], [-9.111, 11.833, -14.419], [-6.678, 9.467, -14.378], [-3.767, 8.883, -14.395], [-9.572, 10.007, -14.358], [-0.016, 0.345, -14.347], [-8.463, 14.641, -14.294], [-0.973, 2.113, -13.719], [0.237, 6.676, -13.696], [-5.559, 7.795, -13.602], [-2.636, 7.222, -13.627], [-4.424, 12.347, -13.573], [-10.189, 13.486, -13.627], [-7.36, 12.884, -13.555], [0.713, 4.071, -12.784], [-1.56, 4.657, -12.577], [-4.596, 5.041, -12.512], [-9.419, 11.066, -12.442], [-6.244, 10.395, -12.425], [-3.48, 9.659, -12.38], [3.012, 3.662, -12.27], [-10.942, 12.471, -11.543], [-3.175, 3.562, -11.441], [-5.247, 8.494, -11.373], [-2.246, 7.948, -11.372], [-7.619, 11.919, -11.361], [-4.451, 11.579, -11.37], [2.122, 5.457, -10.142], [-6.045, 14.002, -10.01], [2.032, 2.338, -9.98], [-5.991, 6.274, -9.962], [-1.939, 5.735, -9.955], [-6.092, 10.199, -9.546], [-0.013, 2.076, -8.417], [0.103, 5.91, -8.417], [-8.004, 14.019, -8.355], [-3.972, 5.983, -8.391], [-3.924, 10.052, -8.244], [-8.158, 9.996, -8.211], [-7.998, 8.005, -6.911], [-8.055, 12.059, -6.994], [-3.991, 3.943, -7.105], [-3.945, 7.967, -7.03], [-0.005, 0.051, -7.086], [-0.045, 4.006, -7.025], [-6.036, 12.007, -5.69], [-10.047, 12.023, -5.707], [-1.961, 7.99, -5.73], [-5.955, 8.007, -5.702], [1.993, 4.005, -5.736], [-2.032, 4.003, -5.719], [-6.003, 10.005, -4.164], [-10.005, 10.005, -4.164], [-2.001, 6.003, -4.164], [-6.003, 6.003, -4.164], [-10.005, 14.007, -4.164], [-2.001, 2.001, -4.164], [-4.002, 10.005, -2.616], [-8.004, 10.005, -2.616], [0.0, 6.003, -2.616], [-4.002, 6.003, -2.616], [-8.004, 14.007, -2.616], [0.0, 2.001, -2.616], [-8.004, 8.004, -1.308], [-8.004, 12.006, -1.308], [-4.002, 4.002, -1.308], [-4.002, 8.004, -1.308], [0.0, 0.0, -1.308], [0.0, 4.002, -1.308], [-6.003, 12.006, 0.0], [-10.005, 12.006, 0.0], [-2.001, 8.004, 0.0], [-6.003, 8.004, 0.0], [2.001, 4.002, 0.0], [-2.001, 4.002, 0.0], [-6.003, 10.005, 1.549], [-10.005, 10.005, 1.549], [-2.001, 6.003, 1.549], [-6.003, 6.003, 1.549], [-10.005, 14.007, 1.549], [-2.001, 2.001, 1.549], [-4.002, 10.005, 3.098], [-8.004, 10.005, 3.098], [0.0, 6.003, 3.098], [-4.002, 6.003, 3.098], [-8.004, 14.007, 3.098], [0.0, 2.001, 3.098], [-8.004, 8.004, 4.406], [-8.004, 12.006, 4.406], [-4.002, 4.002, 4.406], [-4.002, 8.004, 4.406], [0.0, 0.0, 4.406], [0.0, 4.002, 4.406], [-6.027, 11.98, 5.712], [-10.018, 11.994, 5.717], [-2.008, 8.069, 5.722], [-6.007, 8.036, 5.744], [1.998, 3.976, 5.725], [-1.985, 4.004, 5.679], [-1.984, 2.009, 7.227], [-1.932, 6.019, 7.183], [-6.076, 13.978, 7.248], [-10.003, 13.976, 7.294], [-6.09, 10.025, 7.337], [-6.076, 6.061, 7.327], [0.038, 6.242, 8.755], [-0.032, 1.864, 8.783], [-3.912, 6.076, 8.72], [-8.152, 9.882, 8.865], [-4.108, 10.196, 8.939], [-8.029, 13.847, 8.88], [-3.859, 8.09, 9.92], [-8.102, 15.882, 10.045], [-8.212, 11.83, 10.18], [-3.806, 4.214, 10.173], [-4.121, 12.118, 10.555], [-0.042, 3.054, 10.82], [0.188, 5.673, 10.958], [-2.047, 8.864, 11.372], [-10.215, 12.269, 11.4], [-5.555, 7.179, 11.393], [2.041, 4.408, 11.524], [-1.814, 4.876, 11.597], [-6.431, 10.906, 11.706], [-1.929, 2.768, 12.605], [1.492, 2.242, 12.64], [-0.759, 7.516, 12.624], [-6.717, 8.67, 12.587], [-3.755, 7.968, 12.626], [-5.828, 13.014, 12.611], [-8.027, 13.934, 12.974], [-5.782, 6.012, 13.667], [-4.692, 10.57, 13.773], [0.059, 4.854, 13.798], [-10.37, 11.685, 13.782], [-2.762, 5.375, 13.736], [2.864, 4.305, 13.85], [-7.444, 11.131, 13.839], [0.664, 1.428, 14.543], [-9.209, 10.015, 14.508], [-6.914, 7.679, 14.507], [-0.57, 8.353, 14.539], [-3.537, 8.901, 14.522], [1.789, 5.973, 14.598], [-3.932, 7.046, 14.519], [1.153, 3.191, 14.604], [-5.711, 12.258, 14.564], [-1.701, 3.725, 14.566], [-1.069, 6.559, 14.525], [-6.381, 9.445, 14.576], [-8.529, 12.832, 14.616], [-8.03, 14.682, 14.757], [-5.506, 6.902, 15.612], [-1.977, 9.084, 15.618], [-4.849, 9.631, 15.635], [-4.368, 11.475, 15.646], [-10.046, 12.636, 15.688], [0.252, 5.78, 15.68], [-0.218, 3.94, 15.69], [-0.851, 1.237, 15.711], [-2.6, 6.341, 15.63], [-3.077, 4.514, 15.661], [-7.73, 10.213, 15.705], [-7.225, 12.056, 15.722], [2.631, 3.406, 15.757], [-10.5, 10.812, 15.741], [-0.86, 7.446, 16.513], [-1.99, 2.869, 16.552], [-3.737, 7.984, 16.488], [-5.437, 13.131, 16.54], [-6.606, 8.538, 16.502], [-8.284, 13.716, 16.604], [0.881, 2.295, 16.573], [-2.86, 5.421, 17.729], [0.001, 4.855, 17.754], [-5.725, 5.987, 17.697], [-7.474, 11.157, 17.755], [-4.594, 10.565, 17.703], [-10.303, 11.73, 17.78], [2.866, 4.294, 17.784], [-0.626, 8.331, 18.572], [-1.768, 3.767, 18.61], [-3.489, 8.902, 18.544], [-9.205, 10.052, 18.599], [-6.351, 9.479, 18.559], [-8.056, 14.642, 18.64], [1.093, 3.207, 18.628], [-1.109, 6.513, 18.585], [1.75, 5.956, 18.619], [-3.965, 7.08, 18.549], [-5.686, 12.234, 18.585], [-6.828, 7.659, 18.554], [-8.544, 12.809, 18.638], [0.612, 1.384, 18.632], [-2.632, 6.33, 19.681], [0.223, 5.768, 19.706], [-5.485, 6.906, 19.629], [-7.194, 12.057, 19.697], [-4.34, 11.484, 19.645], [-10.06, 12.633, 19.729], [-0.911, 1.208, 19.727], [-1.968, 9.086, 19.636], [-3.113, 4.522, 19.687], [-4.827, 9.656, 19.644], [-10.535, 10.814, 19.718], [-7.68, 10.232, 19.684], [2.61, 3.389, 19.73], [-0.259, 3.954, 19.712], [-0.891, 7.436, 20.53], [-2.03, 2.862, 20.56], [-3.734, 7.999, 20.498], [-5.427, 13.142, 20.534], [-6.575, 8.563, 20.501], [-8.295, 13.722, 20.567], [0.848, 2.299, 20.57], [-2.873, 5.392, 21.75], [-0.026, 4.841, 21.774], [-5.704, 6.001, 21.674], [-7.425, 11.153, 21.734], [-4.566, 10.601, 21.679], [-10.289, 11.72, 21.782], [2.858, 4.298, 21.79]]}}], "notes_on_the_results": {"notes": ["in cells 1 and 2 the two interfaces together are rich in the semiconductor's anions, as the search could choose among a face's endings and add atoms; a real contact with fewer to draw on could have another barrier", "in 1 of its 2 cells the two crystals have mixed, so the interface isn't abrupt: the barrier there is that of the mixed layer found, and not of the contact's own crystal and face, and the interface energy includes the heat of that reaction, as far as this thin cell and short search let it go", "the search could add or remove atoms at the chemical potentials given, as if from a reservoir, and the interface energy includes what that gained; had the two crystals been their only source, with pure elements left over or the alloy's proportions shifted, the same cells would give 1.89 J/m², or less if those elements reacted in turn", "along (001) this ordered alloy is a stack of pure planes, and the search tried only three of each face's four endings, so which parent compound's layer meets the contact, and a surplus of up to a plane, may come from that limit or from only a slight preference"]}, "run_times": ["structure search with the learned potential PET-MAD, 7 runs (130 to 243 atoms): 653 to 1,342 s each on 16 vCPUs (AMD EPYC, Intel Xeon).", "r²SCAN relaxation in our DFT code, 2 runs (207 to 243 atoms): 456 to 554 s each on 16 vCPUs (AMD EPYC).", "r²SCAN single point in our DFT code (207 atoms): 916 s on 16 vCPUs (AMD EPYC).", "r²SCAN single point in our DFT code (243 atoms): 181 s on 60 vCPUs (AMD EPYC)."]}